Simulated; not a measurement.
{"formula": "TiWN2", "space_group": "P4/mmm", "property": "Bader charges", "method": {"name": "r²SCAN, with Bader's analysis of the density", "program": "our DFT code", "known_error": "In our tests on over 100 crystals, our DFT code's and VASP's mean charges of an element differed by 0.01 e in the median, and by about 0.3 e at most, in perchlorates, where our DFT code's match a calculation with all the electrons."}, "notes": ["A Bader charge is not an oxidation state: in a salt it's usually smaller, and in an alloy it also counts how the atoms share the space.", "Our own script averages the atoms' charges, and gives any maximum of the density on a bond between two like atoms of a non-metal or metalloid to those atoms.", "Electrons between the atoms, as in an electride, count as an atom's unless the density has a maximum there.", "The values leave out spin–orbit coupling."], "values": {"mean_charges_e": {"Ti": 1.77, "W": 1.81, "N": -1.79}, "mean_basin_volumes_Å3": {"Ti": 7.8, "W": 11.2, "N": 10.1}}, "structure": {"cell": {"a": 3.027, "c": 4.275}, "sites": [["Ti", "1a", 0, 0, 0], ["W", "1d", 0.5, 0.5, 0.5], ["N", "1b", 0, 0, 0.5], ["N", "1c", 0.5, 0.5, 0]], "relaxed_in": "r²SCAN", "starting_structure": "an ordered model of a disordered alloy, made by putting other elements into a structure from the Materials Project or the Crystallography Open Database and relaxing it with the learned potential PET-OMat"}, "ground_state": {"method": "r²SCAN", "program": "our DFT code", "energy_above_hull_meV_per_atom": 317, "magnetic_order": "none"}, "run_times": {"this_property": ["Our DFT code, r²SCAN single point with Bader charges (4 atoms, 5,324 k-points): 13 s on 4 vCPUs (AMD EPYC)."]}}